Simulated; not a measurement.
{"formula": "Zr5Sn3", "space_group": "P6_3/mcm", "property": "relaxed structure and ground state", "method": {"name": "B3LYP", "program": "dft", "in_general": "The crystal is relaxed with density functional theory in a plane-wave PAW code, using B3LYP, a hybrid functional that was fitted to molecules, with a fifth of exact exchange, with spin. DFT starts from a learned potential's guess (PET-MAD or PET-OMat) where that lies near the starting structure, and from the starting structure too where the guess goes far. A few collinear magnetic orders are tried wherever a moment survives, and the relaxation keeps the starting symmetry unless such an order lowers it. All this is at 0 K, for perfectly ordered crystals, without zero-point energy, spin–orbit coupling, a Hubbard U or long-range dispersion forces. Here r²SCAN relaxes each crystal first and searches its magnetic orders. B3LYP then relaxes it again on a coarser k-mesh, and its energy is corrected to the usual mesh by the change that r²SCAN shows between the two. In HSE06, where we tested it, that leaves an error of about 2 meV per atom in an insulator, and up to 20 in a metal. Where both functionals give a crystal no moments and a gap of over 0.15 eV, and r²SCAN shows that the coarser mesh displaces its structure, that is corrected in the same way."}, "notes": ["B3LYP began from r²SCAN's result, and ran on a coarser k-mesh. Its energy is corrected to the usual mesh by the change that r²SCAN shows between the two, which in a metal leaves it uncertain by 5 to 20 meV per atom."], "structure": {"cell": {"a": 8.579, "c": 5.841}, "sites": [["Zr", "4d", "1/3", "2/3", 0], ["Zr", "6g", 0.2502, 0, 0.25], ["Sn", "6g", 0.6109, 0, 0.25]], "relaxed_in": "B3LYP", "starting_structure": "a calculated one from the Materials Project", "before_relaxation": {"space_group": "P6_3/mcm", "cell": {"a": 8.524, "c": 5.798}, "sites": [["Zr", "4d", "1/3", "2/3", 0], ["Zr", "6g", 0.2493, 0, 0.25], ["Sn", "6g", 0.6092, 0, 0.25]]}}, "values": {"volume_Å3_per_atom": 23.27, "density_g_per_cm3": 7.25, "formation_energy_eV_per_atom": -0.505, "band_gap_eV": 0.0, "magnetic_order": "none"}, "notes_on_the_results": {"notes": ["Relaxed Zr₅Sn₃: space group P6_3/mcm, 16 atoms in the primitive cell, 23.27 Å³ per atom, 7.25 g/cm³", "Neighbours: Zr1 has 8 Zr (2 at 2.92 and 6 at 3.59 Å) and 6 Sn at 3.03 Å. Zr2 has 5 Sn (2 at 2.93, 1 at 3.09 and 2 at 3.15 Å) and 10 Zr (4 at 3.59, 4 at 3.62 and 2 at 3.72 Å). Sn has 9 Zr at 2.93 to 3.15 Å and 2 Sn at 3.49 Å.", "Formation energy: −0.505 eV per atom, from hcp Zr (space group P6_3/mmc) and grey Sn (space group Fd-3m).", "Magnetism: no moments. No lower state with moments came from a search in r²SCAN.", "r²SCAN had relaxed the crystal to 22.78 Å³ per atom.", "Band gap (B3LYP): none, so it is a metal."]}, "run_times": {"this_calculation": ["r²SCAN single point, 11 runs (16 atoms): from 7 s (45 k-points) to 2.1 min (96 k-points, spin-polarised, light settings) on 4 vCPUs (AMD EPYC), summing to 6.0 min.", "r²SCAN single point, 3 runs (16 atoms, 96 k-points, spin-polarised, light settings): 30 to 67 s each on 16 vCPUs (AMD EPYC), summing to 2.2 min.", "r²SCAN relaxation (16 atoms, 175 k-points, 5 steps): 8 s on 16 vCPUs (AMD EPYC).", "B3LYP relaxation (16 atoms, 45 k-points, 5 steps): 6.5 min on 16 vCPUs (AMD EPYC).", "Together these used 2.8 vCPU-hours."]}}